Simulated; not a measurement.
{"formula": "GaAlSb2", "space_group": "I-42d", "property": "phonon spectrum", "method": {"name": "harmonic phonons by finite displacements in r²SCAN+rVV10", "program": "The DFT code for the forces and phonopy 4.13 for the dynamical matrices, with our own scripts for the force constants, their interpolation and the sums", "known_error": "In our tests of r²SCAN on insulators without moments, the highest optical frequency at Γ, without any longitudinal shift, was typically 1.3% from the measured one (91 crystals) and the entropy at 298 K 1.2% (62), with nine in ten within about 6 and 4%, but one soft polar mode was 30% too low. Those tests had phonopy's usual interpolation, and not this one, which hasn't been tested against measurement. It's least sure for the softest sound waves, which it can make too stiff or too soft, and so for the displacements, above all in layers, chains or molecules."}, "notes": ["The force constants are from frozen waves at 4 distinct wavevectors, on a superlattice that is at least 12 Å across.", "The LO–TO splitting is from Born charges and ε∞ found by perturbation theory with r²SCAN.", "The optical frequencies at Γ are without the shift of the longitudinal modes.", "The sums over the modes are given whether or not the crystal survives to each temperature, and leave out anharmonicity and thermal expansion.", "An instability between the calculated wavevectors could be missed, as could a weak one to a uniform strain.", "The Debye temperature is that of a Debye spectrum with the same mean frequency, and can lie far from the usual one, which rests on the sound waves.", "Wavevectors q are in the reciprocal axes of the conventional cell.", "The values leave out spin–orbit coupling.", "The remaining notes are on the crystal's structure and ground state.", "Without spin–orbit coupling, a narrow gap in r²SCAN+rVV10 of a compound of Sb, Te, Hg or Tl can be too wide as well as too narrow.", "With spin–orbit coupling a gap in r²SCAN+rVV10 is usually too narrow, so it needn't be nearer the real one than the gap without."], "structure": {"cell": {"a": 6.141, "c": 12.228}, "sites": [["Ga", "4a", 0, 0, 0], ["Al", "4b", 0, 0, 0.5], ["Sb", "8d", 0.2476, 0.25, 0.125]], "relaxed_in": "r²SCAN+rVV10", "starting_structure": "a calculated one from the Alexandria database"}, "values": {"has_imaginary_modes": false, "highest_frequency_cm-1": 324, "optical_frequencies_at_gamma_cm-1": [62, 62, 86, 87, 89, 89, 141, 141, 159, 198, 198, 210, 212, 212, 216, 300, 300, 311, 315, 315, 322], "highest_longitudinal_frequency_at_gamma_cm-1": 324, "frequencies_at_zone_boundary_cm-1": {"q = (1/2, 1/2, 0)": [47, 47, 48, 48, 60, 60, 86, 86, 127, 127, 155, 155, 205, 205, 208, 208, 216, 216, 307, 307, 311, 311, 320, 320], "q = (0, 0, 1)": [54, 54, 56, 56, 62, 62, 66, 66, 108, 108, 159, 159, 208, 208, 210, 210, 214, 214, 300, 300, 320, 320, 324, 324], "q = (1/2, 0, 1/2)": [55, 62, 66, 69, 72, 77, 92, 93, 109, 114, 137, 138, 197, 204, 208, 210, 214, 215, 301, 303, 304, 310, 310, 321]}, "dispersion_cm-1": {"(ζ, 0, 0)": {"ζ = 0": [0, 0, 0, 62, 62, 86, 87, 89, 89, 141, 141, 159, 198, 199, 210, 212, 215, 216, 299, 300, 311, 315, 322, 324], "ζ = 1/4*": [34, 36, 54, 68, 72, 75, 76, 95, 95, 137, 138, 151, 201, 201, 205, 211, 216, 216, 300, 303, 307, 313, 314, 322], "ζ = 1/2*": [55, 58, 61, 63, 82, 83, 89, 90, 106, 126, 126, 141, 199, 204, 208, 211, 214, 215, 301, 303, 303, 310, 310, 321], "ζ = 3/4*": [57, 59, 59, 64, 68, 72, 74, 75, 112, 113, 144, 151, 205, 209, 210, 212, 212, 213, 301, 303, 312, 312, 319, 322], "ζ = 1": [54, 54, 56, 56, 62, 62, 66, 66, 108, 108, 159, 159, 208, 208, 210, 210, 214, 214, 300, 300, 320, 320, 324, 324]}, "(ζ, ζ, 0)": {"ζ = 0": [0, 0, 0, 62, 62, 86, 87, 89, 89, 141, 141, 159, 198, 199, 210, 212, 215, 216, 299, 300, 311, 315, 322, 324], "ζ = 1/8*": [20, 26, 42, 62, 72, 77, 77, 93, 93, 140, 140, 154, 200, 200, 207, 212, 213, 217, 301, 301, 309, 315, 317, 322], "ζ = 1/4*": [38, 49, 61, 64, 67, 76, 81, 87, 94, 143, 144, 146, 202, 202, 205, 212, 214, 217, 303, 304, 308, 312, 315, 318], "ζ = 3/8*": [49, 51, 55, 61, 61, 64, 72, 95, 108, 137, 151, 151, 201, 205, 208, 212, 214, 215, 305, 308, 312, 312, 315, 318], "ζ = 1/2": [47, 47, 48, 48, 60, 60, 86, 86, 127, 127, 155, 155, 205, 205, 208, 208, 216, 216, 307, 307, 311, 311, 320, 320]}, "(0, 0, ζ)": {"ζ = 0": [0, 0, 0, 62, 62, 86, 87, 89, 89, 141, 141, 159, 198, 198, 210, 212, 212, 219, 299, 299, 315, 315, 320, 322], "ζ = 1/4*": [18, 18, 29, 62, 62, 82, 83, 85, 85, 144, 144, 155, 200, 200, 210, 212, 212, 219, 300, 300, 316, 316, 320, 321], "ζ = 1/2*": [34, 34, 57, 62, 62, 74, 75, 77, 77, 144, 151, 151, 203, 203, 211, 212, 212, 217, 300, 300, 319, 319, 320, 320], "ζ = 3/4*": [47, 47, 60, 60, 65, 66, 69, 69, 85, 128, 157, 157, 206, 206, 211, 211, 213, 215, 300, 300, 320, 320, 322, 322], "ζ = 1": [54, 54, 56, 56, 62, 62, 66, 66, 108, 108, 159, 159, 208, 208, 210, 210, 214, 214, 300, 300, 320, 320, 324, 324]}}, "density_of_states": {"bin_width_cm-1": 20, "percent_of_modes": [0, 1, 10, 16, 8, 2, 6, 7, 0, 1, 24, 0, 0, 0, 0, 23, 2]}, "mean_frequency_cm-1": 174, "mean_frequency_by_element_cm-1": {"Ga": 163, "Al": 280, "Sb": 126}, "debye_temperature_of_the_mean_frequency_K": 333, "widest_gap_cm-1": 80, "branch_groups": [{"branches": 12, "range_cm-1": [0, 159], "kinetic_energy_percent": {"Sb": 77, "Ga": 17}}, {"branches": 6, "range_cm-1": [197, 219], "kinetic_energy_percent": {"Ga": 66, "Sb": 33}}, {"branches": 6, "range_cm-1": [299, 324], "kinetic_energy_percent": {"Al": 87, "Sb": 13}}], "zero_point_energy_meV_per_atom": 32.3, "vibrational_free_energy_meV_per_atom": {"50 K": 31, "100 K": 27, "200 K": 6, "298 K": -25, "600 K": -164, "1000 K": -407}, "vibrational_entropy_J_per_K_mol_atoms": {"50 K": 5.0, "100 K": 13.1, "200 K": 26.1, "298 K": 35.0, "600 K": 51.8, "1000 K": 64.3}, "isochoric_heat_capacity_J_per_K_mol_atoms": {"50 K": 8.3, "100 K": 15.3, "200 K": 21.4, "298 K": 23.2, "600 K": 24.5, "1000 K": 24.8}, "isochoric_specific_heat_at_298_K_J_per_g_K": 0.273, "mean_on_site_force_constant_N_per_m": {"Ga": 128, "Al": 135, "Sb": 151}, "rms_displacement_along_one_axis_at_298_K_Å": {"Ga": 0.106, "Al": 0.104, "Sb": 0.097}, "rms_displacement_along_one_axis_at_0_K_Å": {"Ga": 0.045, "Al": 0.054, "Sb": 0.039}, "rms_displacement_by_axis_at_298_K_Å": {"Ga": {"c": 0.105, "perpendicular to c": 0.106}, "Al": {"c": 0.104, "perpendicular to c": 0.104}, "Sb": {"c": 0.097, "perpendicular to c": 0.097}}}, "ground_state": {"method": "r²SCAN+rVV10", "program": "dft", "energy_above_hull_meV_per_atom": 3, "magnetic_order": "none"}, "notes_on_the_results": {"notes": ["For the interpolation, each force constant, apart from the dipoles' part, which is summed by Ewald's method, is shared among its pair's periodic images, with weights that fall as the seventh power of their distance, and the shares are then adjusted to meet Born and Huang's conditions of rotational invariance and zero stress. That leaves the modes at the superlattice's own wavevectors as they were calculated.", "The zone's boundary is listed only where a wave doubles the cell. The softest mode there has 68% of its kinetic energy on Sb and 27% on Ga. Ga moves furthest.", "The dispersion's lines are in the reciprocal axes of the conventional cell, and run from Γ up to the wave that doubles the primitive cell. A point with * is interpolated, which is least sure for the lowest branches, and can make a real mode imaginary, or an imaginary one real. At ζ = 0 the longitudinal modes have their shift for that direction."]}, "run_times": {"this_property": ["r²SCAN+rVV10 single point (8 atoms, 128 k-points): 10 s on 4 vCPUs (AMD EPYC).", "r²SCAN+rVV10 single point, 31 runs: from 5 s (8 atoms, 128 k-points) to 17 s (16 atoms, 64 k-points) on 16 vCPUs (AMD EPYC), summing to 6.6 min.", "r²SCAN DFPT permittivity and Born charges with their ground state (8 atoms, 5×5×5 k-mesh, 9×9×9 k-mesh for the density and further k-points of its own for the field's response): 66 s on 16 vCPUs (AMD EPYC).", "phonopy, phonon spectrum and thermal properties from given force constants (8 atoms): 3 s on 4 vCPUs (AMD EPYC).", "phonopy, phonon spectrum and thermal properties from given force constants (8 atoms): 8 s on 1 vCPU (Intel Xeon).", "phonopy, phonon density of states from given force constants (8 atoms): 3 s on 1 vCPU (Intel Xeon).", "phonopy, phonon dispersion from given force constants (8 atoms): 1 s on 1 vCPU (Intel Xeon).", "Together these used 2.1 vCPU-hours."]}}